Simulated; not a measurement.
{"formula": "BaSrAg2O4", "space_group": "I4/mmm", "property": "electric field gradients and quadrupole couplings", "method": {"name": "r²SCAN", "program": "dft", "known_error": "In our tests on 74 crystals, 83 quadrupole couplings of various elements lay typically 10% from the measured ones, and within 25% four times in five, though small ones can be far off."}, "notes": ["The gradients are for atoms at rest. Vzz is the tensor's principal value of largest size. A coupling is the size of eQVzz/h, for the isotope's tabulated quadrupole moment Q (Stone, IAEA, INDC(NDS)-0833, 2021)."], "caution": "Some of these results are doubtful; see the notes after them.", "values": {"sites": {"Ag": {"Vzz_1e21_V_per_m2": 11.3, "asymmetry": 0.0}, "Ba": {"Vzz_1e21_V_per_m2": -5.28, "asymmetry": 0.0, "isotope": "137Ba", "quadrupole_coupling_size_MHz": 30.1, "highest_NQR_line_MHz": 15.1}, "Sr": {"Vzz_1e21_V_per_m2": -1.98, "asymmetry": 0.0, "isotope": "87Sr", "quadrupole_coupling_size_MHz": 14.6, "highest_NQR_line_MHz": 2.44}, "O": {"Vzz_1e21_V_per_m2": 16.1, "asymmetry": 0.25, "Vzz_axis": "at right angles to c (towards a neighbouring Ag)", "isotope": "17O", "quadrupole_coupling_size_MHz": 9.95, "highest_NQR_line_MHz": 2.95}}}, "structure": {"cell": {"a": 5.997, "c": 7.05}, "sites": [["Ag", "4d", 0, 0.5, 0.25], ["Ba", "2a", 0, 0, 0], ["Sr", "2b", 0, 0, 0.5], ["O", "8f", 0.25, 0.25, 0.25]], "relaxed_in": "r²SCAN", "starting_structure": "a calculated one, made by putting other elements into a structure from the Materials Project or the Crystallography Open Database and relaxing it with the learned potential PET-OMat"}, "ground_state": {"method": "r²SCAN", "program": "dft", "energy_above_hull_meV_per_atom": 17, "magnetic_order": "none"}, "notes_on_the_results": {"notes": ["By Löwdin's projections, O's p orbital along the axis of Vzz holds 1.43 electrons, and the two across it 1.78 each on average. These counts move charge from anions to cations, so they compare only between sites with like neighbours, and to about 0.03 electron. In our tests such counts followed large changes of a gradient, but not always those of about 10%.", "At Ag, Ba and Sr, a coarser mesh of k-points may change the gradient by up to a quarter, or by 0.04 × 10²¹ V/m² where it is small.", "The remaining notes are on the crystal's structure and ground state.", "By the formula's charges, there are holes on its Ag or its anions, which r²SCAN may spread too far. So the real crystal may have moments or a gap, as most other salts with such holes do in our calculations."]}, "run_times": {"this_property": ["r²SCAN single point with electric field gradients (8 atoms, 15×15×15 k-mesh): 12 s on 16 vCPUs (AMD EPYC).", "r²SCAN single point with electric field gradients (8 atoms, 1,536 k-points): 15 s on 4 vCPUs (AMD EPYC).", "r²SCAN single point (8 atoms, 9×9×9 k-mesh): 12 s on 4 vCPUs (AMD EPYC).", "Together these used 5.0 vCPU-minutes."]}}